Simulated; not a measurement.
{"formula": "TaN", "space_group": "Fm-3m", "property": "dilute substitutional solute", "of": {"solute": "Sr", "on_the_site_of": "Ta"}, "method": {"name": "r²SCAN supercell, relaxed in a fixed cell and corrected for its strain", "program": "dft", "known_error": "In pure non-magnetic metals, plain r²SCAN missed 22 measured heats of solution by 0.13 eV on average and up to 0.5, 32 changes of volume by 0.6 Å³ and up to 3.8, with transition metals' the worst, and 18 bindings with a vacancy by 0.07 eV and up to 0.2, and all three heats at saturation were 0.3 to 0.7 eV too high; no compound was checked."}, "notes": ["One atom of Sr took the place of one of Ta in a supercell of 54 atoms that repeats every 9.3 Å, and the atoms were relaxed in the fixed cell.", "No site between the atoms was calculated. Each relaxation kept its starting symmetry, so a lower form with less would have been missed. Zero-point motion and the entropy of vibrations are left out.", "The values leave out spin–orbit coupling."], "caution": "Some of these results are doubtful; see the notes after them.", "structure": {"cell": {"a": 4.396}, "sites": [["Ta", "4a", 0, 0, 0], ["N", "4b", 0.5, 0.5, 0.5]], "relaxed_in": "r²SCAN", "starting_structure": "a calculated one from the Materials Project"}, "values": {"replaces": "Ta", "heat_of_solution_from_its_element_eV": -1.41, "chemical_potential_of_the_replaced_atom_for_that_heat_from_its_element_eV": -0.6, "heat_of_solution_at_saturation_eV": -0.49, "change_of_volume_Å3_per_solute_atom": 14.8, "strongest_binding_with_a_neighbouring_vacancy_that_is_not_rare_at_that_chemical_potential_eV": null}, "ground_state": {"method": "r²SCAN", "program": "dft", "energy_above_hull_meV_per_atom": 397, "magnetic_order": "none"}, "notes_on_the_results": {"notes": ["With a vacancy of N at 2.20 Å, a check fails. The crystal itself has a lower form, into which the defect lets it relax. With the atom put back, the supercell of 54 atoms relaxes to 41 meV per atom under the crystal, or 2.20 eV in all. There N has moved furthest, by 0.30 Å, and to within 0.1 Å the space group is I4mm. The electrons or holes that it frees crowd the bands of so small a supercell, which can make its energy far too high. So any figure below for the binding energy is only as calculated, and doesn't count as a value.", "Its heat of solution on Ta is −1.41 eV, counted from fcc Sr (space group Fm-3m, ferromagnetic in r²SCAN, unlike the real metal; the moments lower it by about 8 meV per atom), so dissolving it gives off heat. That is for the growth of the host that favours the solute most, with a chemical potential, counted from the element at 0 K, of −0.60 eV for Ta, in equilibrium with solid Ta₅N₆ from the Materials Project. At saturation the heat on Ta is −0.49 eV, with chemical potentials, counted from the elements at 0 K, of −0.92 eV for Sr and −0.60 eV for Ta, in equilibrium with solid Sr₂TaN₃ from the Materials Project. With little or no cost even then, it may dissolve far beyond the dilute limit, or form a compound that isn't listed. The other elements' sites weren't calculated, and may be cheaper. The host lies 289 meV per atom above its competing phases, which set the chemical potentials. Its own atoms' are on average that much higher, and one element's may be several times that, which would shift the heats.", "Relaxing moves the nearest atoms: 6 N by 0.23 Å outwards on average. By the cell's stress and the host's bulk modulus, each atom of Sr would swell the crystal by 14.8 Å³, or 140% of a mean atom's volume. For the fixed cell's strain, 0.27 eV has been taken off its energy there. For so large a misfit, larger cells changed the heats by up to 0.2 eV in our tests. No moment was put on the solute.", "Its binding energy with a vacancy of N at 2.20 Å is −4.56 eV, so they repel. There the Sr, which is on Ta, moves 0.27 Å towards the empty site. With other neighbours it is −2.59 eV for Ta at 3.11 Å. Each is counted from the solute and the vacancy in cells of their own, with every cell corrected for its strain. A lone vacancy takes −2.79 eV on N and −2.47 eV on Ta, in the growth for which the heat of solution is given. A kind that takes over 0.3 eV more than the cheapest is rare, and its binding doesn't count.", "With a vacancy of Ta at 3.11 Å, a check fails. The crystal itself has a lower form, into which the defect lets it relax. With the atom put back, the supercell of 54 atoms relaxes to 45 meV per atom under the crystal, or 2.43 eV in all. There Ta has moved furthest, by 0.28 Å, and to within 0.1 Å the space group is Imm2. The electrons or holes that it frees crowd the bands of so small a supercell, which can make its energy far too high. That bears on no value, but does on any figure above for that site or pair.", "The remaining notes are on the crystal's structure and ground state.", "The crystal lies 397 meV per atom above another structure of this formula, a measured one (COD 2106407) in space group P-62m."]}, "run_times": {"this_property": ["Choice of a supercell: 3 s on 16 vCPUs (Intel Xeon).", "r²SCAN single point, 4 runs: from 3 s (2 atoms, 21×21×21 k-mesh) to 43 s (54 atoms, 7×7×7 k-mesh) on 4 vCPUs, summing to 55 s.", "r²SCAN single point, 13 runs: from 12 s (53 atoms, 3×3×3 k-mesh, spin-polarised) to 2.2 min (54 atoms, 7×7×7 k-mesh) on 16 vCPUs (AMD EPYC), summing to 11 min.", "r²SCAN relaxation in a fixed cell, 10 runs (3×3×3 k-mesh): from 11 s (54 atoms, 5 steps) to 68 s (54 atoms, 12 steps) on 16 vCPUs, summing to 5.0 min.", "Together these used 4.2 vCPU-hours.", "Its runs, timed or not, include those on the perfect crystal, but not any shared ones behind its elements' energies and its competing phases."]}}